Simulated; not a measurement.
{"formula": "GaGeTe", "space_group": "R-3m", "property": "surface energy and band edges", "of": {"face": "(0 0 0 1)", "termination": "Te, with Ga at 1.26 Å beneath it as cut"}, "method": {"name": "r²SCAN+rVV10 on a slab, with HSE06 for the band edges that are marked so", "program": "dft", "known_error": "In our tests on ten faces, ionisation energies were on average 0.4 eV off in HSE06 and 0.8 in r²SCAN, and up to 1.1 and 1.7 too low (MgO), and seven faces' affinities 0.3 and 0.4 eV off on average, and up to 0.9 and 1.2; the surface energy is untested."}, "notes": ["Layers, chains or molecules can stay where the learned potential left them, with forces under the limit, so the outer atoms' moves are unsure.", "The cut breaks no bond between nearest neighbours.", "The slab is bare and stoichiometric. A learned potential (PET-OMat) chose its cut and starting positions, from which r²SCAN+rVV10 relaxed it, with its middle held. A reconstruction may have been missed.", "The values leave out spin–orbit coupling.", "The remaining notes are on the crystal's structure and ground state.", "Without spin–orbit coupling, a narrow gap in r²SCAN+rVV10 of a compound of Sb, Te, Hg or Tl can be too wide as well as too narrow."], "values": {"surface_energy_J_per_m2": 0.13, "cleavage_energy_meV_per_A2": 16.3, "ionisation_energy_eV": 4.53, "electron_affinity_eV": 3.99, "ionisation_energy_hse06_eV": 4.7, "electron_affinity_hse06_eV": 3.8, "gap_at_face_eV": 0.53, "tensile_surface_stress_averaged_over_directions_N_per_m": 0.0, "outer_atoms_move_out_from_slab_middle_A": {"Te": 0.0}}, "structure": {"cell": {"a": 4.05, "c": 35.078}, "sites": [["Ga", "6c", 0, 0, 0.2472], ["Ge", "6c", 0, 0, 0.178], ["Te", "6c", 0, 0, 0.3835]], "relaxed_in": "r²SCAN+rVV10", "starting_structure": "a calculated one from the Materials Project", "slab": {"atoms": 12, "thickness_A": 23.4, "surface_cell": {"a": 4.05, "b": 4.05, "gamma": 120.0}}}, "ground_state": {"method": "r²SCAN+rVV10", "program": "dft", "energy_above_hull_meV_per_atom": 0, "magnetic_order": "none"}, "run_times": {"this_property": ["The learned potential PET-OMat, first guess at the structure, which DFT may not use (6 atoms): 11 s on 4 vCPUs (AMD EPYC).", "The learned potential PET-OMat, screening and relaxations of candidate slabs (at most 128 atoms, 13 faces): 2.6 min on 16 vCPUs (AMD EPYC).", "r²SCAN+rVV10 relaxation in a fixed cell (6 atoms, 36 k-points, cell with vacuum, 2 steps): 7 s on 4 vCPUs (AMD EPYC).", "r²SCAN+rVV10 relaxation in a fixed cell (12 atoms, 36 k-points, cell with vacuum, 2 steps): 7 s on 16 vCPUs (AMD EPYC).", "r²SCAN+rVV10 single point, 4 runs: from 6 s (6 atoms, 16 k-points, cell with vacuum) to 13 s (12 atoms, 49 k-points, cell with vacuum) on 4 vCPUs (AMD EPYC), summing to 34 s.", "r²SCAN+rVV10 single point with band energies, 3 runs: from 5 s (6 atoms, 98 k-points, bands at 1 k-point) to 21 s (12 atoms, 49 k-points, bands at 16 k-points, cell with vacuum) on 4 vCPUs (AMD EPYC), summing to 32 s.", "HSE06 single point with band energies (6 atoms, 100 k-points, bands at 2 k-points): 20 s on 16 vCPUs (AMD EPYC).", "HSE06 single point (6 atoms, 16 k-points, cell with vacuum): 10 s on 16 vCPUs (AMD EPYC).", "Together these used 58 vCPU-minutes."]}}